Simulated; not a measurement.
{"formula": "InSiSe3", "space_group": "C2/m", "property": "large polarons", "method": {"name": "r²SCAN+rVV10, by Fröhlich's model and Feynman's solution of it, from the band masses, the Born charges and the vibrations at Γ, with the response to a field in r²SCAN", "program": "dft", "known_error": "In our tests on six simple semiconductors and halides, the electrons' coupling lay within 20% of the value that follows from measurements in five (listed by Devreese, arXiv:cond-mat/0004497) and was half of it in CuCl (whose measured phonon we took from memory), and holes, edges of d or f bands and compounds of Pb, Bi or Po weren't tested."}, "notes": ["Spin–orbit coupling is left out. Where an edge is made of the levels of In or Se, other than s levels, it can change that carrier's mass severalfold, and the other values change with the mass.", "Masses are in electron masses, at the polar phonons' energy from each band edge, and α is the Fröhlich coupling. The model leaves out short-range forces, which can trap a carrier whatever its α.", "Here k is in the reciprocal vectors of the cell that is given."], "caution": "Some of these results are doubtful; see the notes after them.", "structure": {"cell": {"a": 13.063, "b": 3.724, "c": 10.424, "beta": 91.78}, "sites": [["In", "4i", 0.0912, 0, 0.4362], ["Si", "4i", 0.403, 0, 0.2054], ["Se", "4i", 0.1432, 0, 0.9197], ["Se", "4i", 0.3118, 0, 0.3888], ["Se", "4i", 0.4239, 0, 0.7574]], "relaxed_in": "r²SCAN+rVV10", "starting_structure": "a calculated one from the Alexandria database"}, "values": {"electron_frohlich_coupling": 1.01, "electron_polaron_binding_meV": 18, "electron_polaron_mass_m_e": 0.35, "hole_frohlich_coupling": 1.44, "hole_polaron_binding_meV": 26, "hole_polaron_mass_m_e": 0.89, "mean_longitudinal_polar_phonon_meV": 18}, "ground_state": {"method": "r²SCAN+rVV10", "program": "dft", "energy_above_hull_meV_per_atom": 112, "magnetic_order": "none"}, "notes_on_the_results": {"notes": ["ε∞ is 7.73 and ε₀ is 14.5, and 1/ε∞ − 1/ε₀, as a mean over directions, is 0.0578. The longitudinal polar modes that screen most lie between 6 and 50 meV. One mean stands for them only roughly.", "Electrons, at a point near k = (0.54, 0, −0.2): the conductivity mass is 0.28, and α uses ⟨√m⟩² = 0.34. Summed over the polar modes, α is 1.01, and with a mean phonon of 18 meV the length √(ħ/2mω) is 25.2 Å. The polaron is bound by 18.1 meV, and its mass is 0.35. With the band's anisotropy, the coupling is taken to add to the polaron's mass as α = 1.21 would in a round band. By direction and band, the masses run from about 0.14 to 0.89 or more, so one mass stands for them only roughly. Another valley at a point near k = (1, 0.45, 0), 0.14 eV further from the gap, is left out.", "Holes, at a point near k = (0, 0.15, 0): the conductivity mass is 0.66, and α uses ⟨√m⟩² = 0.74. Summed over the polar modes, α is 1.44, and with a mean phonon of 18 meV the length √(ħ/2mω) is 16.8 Å. The polaron is bound by 26.4 meV, and its mass is 0.89. With the band's anisotropy, the coupling is taken to add to the polaron's mass as α = 1.66 would in a round band. By direction and band, the masses run from about 0.37 to 2.2 or more, so one mass stands for them only roughly.", "With so narrow a calculated gap, ε∞ and a light band's mass can be far off, and the polarons' values with them.", "The remaining notes are on the crystal's structure and ground state.", "The crystal lies 112 meV per atom above another structure of this formula, one built by analogy with a form of InSiTe₃, in space group P-31m.", "At its size, the gap in r²SCAN+rVV10 is typically 20 to 40% too narrow, by our tests, and can be under half the real one."]}, "run_times": {"this_property": ["r²SCAN+rVV10 finite-difference Γ-point phonons with their ground state (10 atoms, 96 k-points): 73 s on 16 vCPUs (AMD EPYC).", "r²SCAN DFPT permittivity and Born charges with their ground state (10 atoms, 96 k-points, further k-points of its own for the field's response): 38 s on 16 vCPUs (AMD EPYC).", "r²SCAN+rVV10 single point with band energies, 2 runs (10 atoms, 40 k-points, bands at 197 k-points): 7 to 16 s each on 16 vCPUs.", "r²SCAN+rVV10 single point with band energies, 5 runs (10 atoms, 40 k-points): from 6 s (bands at 1 k-point) to 18 s (bands at 15 k-points) on 4 vCPUs, summing to 49 s.", "Together these used 39 vCPU-minutes."]}}